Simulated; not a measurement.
{"formula": "K2SeS3", "space_group": "P2_1/c", "property": "relaxed structure and formation energy", "method": {"name": "r²SCAN+rVV10", "program": "dft"}, "notes": ["A learned potential took the relaxation's first steps, and DFT finished it. No distortion of lower symmetry was looked for, except any that an order of spins or orbitals brings, so the crystal may be unstable against one.", "The hull is built from a list of measured and predicted phases of these elements, in the same method. Most of those were relaxed by a learned potential and then loosely by DFT, which in a few left the potential's cell as it was.", "A label such as K1 counts that element's sites, in the structure's order.", "The formation energy is relative to bcc K, trigonal Se and orthorhombic S₈.", "Our list of phases has no other structure of this formula, so none was compared.", "The gap in r²SCAN+rVV10 is typically 20 to 30% too narrow, by our tests."], "caution": "Some of these results are doubtful; see the notes after them.", "values": {"formation_energy_eV_per_atom": -0.772, "energy_above_hull_meV_per_atom": 50, "cohesive_energy_eV_per_atom": 3.07, "band_gap_eV": 2.29, "gap_is_direct": false, "least_direct_gap_eV": 2.34, "density_g_per_cm3": 2.29, "volume_Å3_per_atom": 30.59, "magnetic_order": "none", "dimensions_of_bonding": 3, "is_polar": false, "nearest_neighbours_Å": {"Se–S": 2.18, "K–S": 3.1}, "neighbours": {"K1": "6 S at 3.14 to 3.45 Å [KS₆ octahedron, angles 66 to 117°]", "K2": "6 S at 3.10 to 3.26 Å [KS₆ octahedron, angles 66 to 101°]", "Se": "3 S (1 at 2.18, 1 at 2.20 and 1 at 2.21 Å) [SeS₃ trigonal pyramid]", "S1": "1 Se at 2.18 Å and 3 K (1 at 3.10 and 2 at 3.14 Å)", "S2": "1 Se at 2.21 Å and 5 K at 3.18 to 3.45 Å", "S3": "1 Se at 2.20 Å and 4 K at 3.15 to 3.25 Å"}, "lowest_mixture_of_other_formulas": [{"formula": "K2S5", "space_group": "P2_12_12_1", "share_of_atoms": 0.583, "formation_energy_eV_per_atom": -0.723, "structure_is_from": "the Materials Project"}, {"formula": "K2Se3", "space_group": "Cmc2_1", "share_of_atoms": 0.278, "formation_energy_eV_per_atom": -0.957, "structure_is_from": "the Materials Project"}, {"formula": "K2S3", "space_group": "Cmc2_1", "share_of_atoms": 0.139, "formation_energy_eV_per_atom": -0.972, "structure_is_from": "the Materials Project"}], "energy_above_that_mixture_meV_per_atom": 50}, "structure": {"cell": {"a": 6.298, "b": 9.095, "c": 14.215, "beta": 115.63}, "sites": [["K", "4e", 0.0155, 0.1008, 0.2512], ["K", "4e", 0.3425, 0.629, 0.5847], ["Se", "4e", 0.2731, 0.1917, 0.5785], ["S", "4e", 0.0567, 0.6474, 0.9114], ["S", "4e", 0.1809, 0.1656, 0.9402], ["S", "4e", 0.4764, 0.1659, 0.2131]], "relaxed_in": "r²SCAN+rVV10", "before_relaxation": {"source": "a guess, made by putting other elements into another crystal's structure, and relaxing or resizing it with learned potentials", "space_group": "P2_1/c", "cell": {"a": 6.369, "b": 9.667, "c": 14.259, "beta": 114.77}, "sites": [["K", "4e", 0.0202, 0.1072, 0.2819], ["K", "4e", 0.3395, 0.6342, 0.5833], ["Se", "4e", 0.2879, 0.2244, 0.6], ["S", "4e", 0.0416, 0.6774, 0.8941], ["S", "4e", 0.2005, 0.1556, 0.9573], ["S", "4e", 0.4693, 0.1326, 0.2292]]}}, "notes_on_the_results": {"notes": ["The crystal's relaxation moved far from the starting structure.", "No moments survive from a start with parallel spins.", "The band gap is indirect, from Γ to the zone-boundary point k = (0.5, 0, 0). The least direct gap lies at the zone-boundary point k = (0.5, 0, 0). Here k is in the reciprocal axes of the conventional cell."], "on_the_method": {"known_error": "On compounds with a large volume per atom in our tests, it missed measured formation enthalpies by 0.06 eV per atom and volumes by 1.7% on average. Its competing phases and elements may have used any of our builds. Put on one zero, their energies agreed within 0.13 meV per atom in nine of ten, but about one magnetic run in fifty ended in another state."}}, "run_times": {"relaxation_and_ground_state": ["The learned potential PET-MAD, first guess at the structure, which DFT may not use (24 atoms): 13 s on 4 vCPUs (AMD EPYC).", "r²SCAN+rVV10 single point, 2 runs (24 atoms): 19 s (12 k-points, spin-polarised) and 23 s (48 k-points) on 16 vCPUs (Intel Xeon).", "r²SCAN+rVV10 relaxation, 2 runs (24 atoms, 12 k-points): 12 s (2 steps) and 38 s (9 steps) on 16 vCPUs (Intel Xeon).", "r²SCAN+rVV10 single point with band energies, 3 runs (24 atoms, 12 k-points): from 16 s (bands at 27 k-points) to 25 s (bands at 43 k-points) on 16 vCPUs (Intel Xeon), summing to 59 s.", "Together these used 41 vCPU-minutes."]}}